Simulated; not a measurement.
{"formula": "BiSe", "space_group": "P-3m1", "property": "thermal expansion", "method": {"name": "the quasi-harmonic approximation to first order (Grüneisen's relation), by finite displacements in r²SCAN+rVV10", "program": "The DFT code for the forces and stresses, with our own scripts for the phonons and their sums", "known_error": "In our test of r²SCAN+rVV10 on four simple layered crystals, none of them a halide, a metal or a magnet, the mean coefficient was up to 15% from the measured one, and an axis's up to a third."}, "notes": ["The phonons are frozen waves at the 3 distinct wavevectors of a superlattice 12.6 Å across, in supercells of up to 36 atoms, with the crystal pulled and pushed by up to 0.8%. The modes that bend and part the layers lie in a small part of the zone, so our own scripts interpolate the force constants to a dense mesh, leaving out the long-range field of any polar mode.", "The modes and the stiffness are kept as at 0 K, so above 300 K a real crystal's coefficient usually rises further than these do.", "The full quasi-harmonic approximation, which lets the crystal soften as it swells, is no surer than the first order. Here the full approximation takes each frequency as a straight line in the strain. In our test on seven cubic crystals, a fifth to a third of its rise over the first-order value came from that simplification.", "The listed modes are at the volume of 0 K, and their Grüneisen parameters are for pressure from all sides. A single mode's is less sure than a group's, above all at a low frequency.", "In a metal the axes are much less sure than their mean.", "Left out are defects, melting and other changes of phase, and any anharmonicity beyond the modes' shift with strain.", "A mean coefficient is over the directions, and at one temperature unless a range is named. The bulk moduli are Reuss's bound. Those at 0 and 300 K are the static lattice's at those temperatures' volumes, so they have only the softening that comes from swelling. The modes are grouped by frequency, and their Grüneisen parameters are weighted by heat capacity. Those, the thermal pressures and any compliances are at the volume of 0 K with zero-point motion, and the mean coefficient is the thermal pressure over three times the modulus there.", "Wavevectors q are in the reciprocal axes of the conventional cell.", "The vibrations are calculated without spin–orbit coupling, which can shift them with such heavy atoms."], "caution": "Some of these results are doubtful; see the notes after them.", "structure": {"cell": {"a": 4.211, "c": 23.486}, "sites": [["Bi", "2c", 0, 0, 0.1227], ["Bi", "2d", "1/3", "2/3", 0.2838], ["Bi", "2d", "1/3", "2/3", 0.5375], ["Se", "2c", 0, 0, 0.3495], ["Se", "2d", "1/3", "2/3", 0.0585], ["Se", "2d", "1/3", "2/3", 0.7958]], "relaxed_in": "r²SCAN+rVV10", "starting_structure": "a calculated one from the Materials Project"}, "values": {"mean_linear_expansion_at_300_K_1e-6_per_K": 15.3, "expansion_by_axis_at_300_K_1e-6_per_K": {"a": 10.9, "b": 10.9, "c": 24}, "thermal_pressure_by_axis_at_300_K_MPa_per_K": {"a": 1.7, "b": 1.7, "c": 1.3}, "compliances_at_0_K_per_TPa": {"S11 + S12": 13.5, "S13": -9.35, "S33": 42.3}, "mean_linear_expansion_by_temperature_1e-6_per_K": {"100 K": 13.7, "200 K": 15.0, "300 K": 15.3, "400 K": 15.4, "500 K": 15.4, "700 K": 15.5, "1000 K": null, "1300 K": null}, "mean_linear_expansion_from_300_to_1000_K_1e-6_per_K": null, "fully_quasi_harmonic_expansion_at_300_K_1e-6_per_K": 18.6, "mean_gruneisen_parameter_at_300_K": 1.06, "mean_frequency_by_third_of_the_modes_cm-1": {"lowest": 43, "middle": 98, "highest": 142}, "gruneisen_parameter_by_third_of_the_modes": {"lowest": 1.4, "middle": 1.2, "highest": 0.6}, "part_of_mean_expansion_by_third_of_the_modes_1e-6_per_K": {"lowest": 6.8, "middle": 5.8, "highest": 2.7}, "thermal_pressure_at_300_K_MPa_per_K": 1.4, "zero_point_swelling_percent_of_volume": 0.26, "volume_at_300_K_Å3_per_atom": 30.48, "density_at_300_K_g_per_cm3": 7.84, "static_bulk_modulus_GPa": 32, "bulk_modulus_at_0_K_GPa": 31, "bulk_modulus_at_300_K_GPa": 27, "heat_capacity_at_constant_pressure_at_300_K_J_per_K_mol_atoms": 24.9, "specific_heat_at_300_K_J_per_g_K": 0.173, "electrons_part_of_heat_capacity_J_per_K_mol_atoms": 0.1, "calculated_wavevectors": [{"at": "Γ", "modes_as_cm-1_and_gruneisen_parameter": [[16, 6.6], [16, 6.6], [21, 5.3], [21, 5.3], [24, 7.9], [28, 6.1], [39, 1.4], [39, 1.4], [40, 1.6], [40, 1.6], [67, 1.1], [70, 1.5], [78, 2.4], [78, 2.4], [86, 3.2], [86, 3.2], [106, 0.3], [106, 0.3], [128, 0.6], [128, 0.6], [130, 0.2], [130, 0.7], [130, 0.7], [135, 0.5], [135, 0.5], [138, 1.0], [138, 1.0], [146, 0.2], [155, 0.6], [161, 0.3], [168, 0.5], [174, 0.32], [174, 0.41]]}, {"at": "q = (1/3, 0, 0)", "modes_as_cm-1_and_gruneisen_parameter": [[27, 4.0], [32, 1.4], [40, 0.5], [40, 0.4], [41, 0.8], [42, 1.4], [48, 0.6], [49, 0.9], [50, 1.1], [50, 1.1], [53, 1.3], [69, 0.5], [71, 0.9], [81, 0.6], [82, 0.8], [82, 2.3], [87, 2.8], [96, 1.6], [98, 1.8], [103, 1.4], [106, 1.6], [111, 0.4], [118, 0.8], [118, 0.5], [121, 1.2], [126, 0.2], [130, 0.6], [133, 0.9], [139, 0.5], [139, 0.6], [145, 0.5], [148, 0.7], [151, 0.4], [153, 0.5], [162, 0.3], [163, 0.5]]}, {"at": "K", "modes_as_cm-1_and_gruneisen_parameter": [[38, 2.1], [38, 2.1], [48, 0.4], [49, 0.7], [49, 0.7], [50, 1.0], [53, 0.5], [60, 1.5], [60, 1.5], [71, 0.5], [71, 0.5], [72, 0.5], [74, 0.8], [87, 0.3], [87, 0.3], [92, 1.7], [93, 1.9], [93, 1.9], [95, 1.5], [95, 1.5], [95, 2.0], [113, 0.6], [119, 0.4], [119, 0.4], [127, 0.8], [127, 0.8], [136, 0.5], [136, 0.6], [136, 0.6], [137, 0.7], [138, 0.5], [138, 0.5], [141, 0.5], [143, 0.8], [145, 0.8], [145, 0.8]]}]}, "measured": ["Measured: density 8.31 g/cm³ (nevskite).", "Measured: density 8.4 g/cm³ (hexagonal).", "Measured: heat capacity 55.5 J/(mol K) (298.15 K).", "Measured on BiSe (Fm-3m): volume 26.87 Å³/atom (diffraction)."], "ground_state": {"method": "r²SCAN+rVV10", "program": "dft", "energy_above_hull_meV_per_atom": 5, "magnetic_order": "none"}, "notes_on_the_results": {"notes": ["As a check, a set that samples the zone more coarsely (the 2 distinct wavevectors of a superlattice 8.4 Å across, in supercells of up to 24 atoms) gives a mean coefficient of 16.6 × 10⁻⁶/K and a mean Grüneisen parameter of 1.16, both at 300 K. Along an axis the two sets' coefficients differ by up to 5.2 × 10⁻⁶/K.", "By 1000 K its length along an axis has changed by over 1.7%, beyond which this first-order theory isn't trusted. At face value, and if the crystal stays solid, its mean coefficients in 10⁻⁶/K are 15.5 at 1000 K, 15.5 at 1300 K and an average of 15.4 from 300 to 1000 K, none of which is counted as a result.", "In the coarser set of wavevectors, the Grüneisen parameters of the groups of modes differ by up to 0.47, and their mean frequencies by up to 4%.", "Modes with a negative Grüneisen parameter cancel under 1% of what the rest adds to the mean coefficient. In the coarser set that share is 0%.", "In DFT the crystal has no imaginary mode at the wavevectors that were calculated for these numbers, at the volume that it has at rest. The electrons are smeared by 0.25 eV, which can hide an instability that comes from states near the Fermi level. The crystal is stable throughout the zone in the learned potentials PET-OMAD, PET-MAD and PET-OMat, on structures that the potentials relaxed and DFT didn't.", "A separate calculation of its harmonic spectrum, by frozen waves, found no imaginary mode at its own wavevectors.", "The remaining notes are on the crystal's structure and ground state.", "Learned potentials relaxed some other structures of this formula and put them higher, and DFT didn't calculate them, so one may still be lower.", "The ground state's bands, in r²SCAN+rVV10, touch or overlap only slightly, and that functional can close a real gap."]}, "run_times": {"this_property": ["The learned potential PET-OMAD, relaxation, and quasi-harmonic phonons in supercells (12-atom unit cell): 1.7 min on 4 vCPUs (AMD EPYC).", "The learned potential PET-MAD, relaxation, and quasi-harmonic phonons in supercells (12-atom unit cell): 2.1 min on 4 vCPUs (AMD EPYC).", "The learned potential PET-OMat, relaxation, and quasi-harmonic phonons in supercells (12-atom unit cell): 1.8 min on 4 vCPUs (AMD EPYC).", "r²SCAN+rVV10 single point (12 atoms, 200 k-points): 23 s on 4 vCPUs (AMD EPYC).", "r²SCAN+rVV10 single point, 238 runs: from 6 s (12 atoms, 200 k-points) to 4.1 min (36 atoms, 28 k-points) on 16 vCPUs, summing to 5.3 h.", "r²SCAN+rVV10 single point, 7 runs (12 atoms, 200 k-points): 24 to 31 s each on 4 vCPUs (Intel Xeon), summing to 3.1 min.", "Together these used 85 vCPU-hours."]}}